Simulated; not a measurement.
{"formula": "RbMoO2(AsO4)", "space_group": "Fddd", "property": "elastic stiffness", "method": {"name": "r²SCAN, from the stresses under strains of about 1% with the atoms relaxed, at 0 K", "program": "dft", "known_error": "In our tests of r²SCAN on semiconductors and insulators without moments, the bulk modulus was typically 6% from the measured one (167 crystals), and the shear modulus 4%, mostly too high (57)."}, "notes": ["The constants are the independent ones, in Voigt's notation, with x along a and y in the plane of a and b.", "The first three moduli are a polycrystal's, as Hill's means of Reuss's and Voigt's bounds, and they give the sound speeds and the Debye temperature. The hydrostatic bulk modulus is a single crystal's, in the limit of zero pressure. The minimum conductivity is Cahill's estimate of what vibrations alone would carry in the same solid fully disordered, at high temperature, and isn't the crystal's.", "An elastically stable crystal can still have unstable vibrations.", "The remaining notes are on the crystal's structure and ground state.", "In a wide-gap oxide of Ti, V, Nb, Ta, Mo or W, the gap in r²SCAN is typically 0 to 15% below the measured edge of absorption, by our tests."], "values": {"bulk_modulus_GPa": 40.0, "shear_modulus_GPa": 21.7, "young_modulus_GPa": 55.2, "poisson_ratio": 0.27, "elastically_stable": true, "elastic_constants_GPa": {"C11": 55.5, "C12": 20.0, "C13": 43.2, "C22": 54.8, "C23": 26.0, "C33": 95.4, "C44": 20.3, "C55": 36.9, "C66": 19.3}, "density_g_per_cm3": 4.03, "hydrostatic_bulk_modulus_GPa": 37.4, "bulk_modulus_bounds_GPa": [37.4, 42.7], "shear_modulus_bounds_GPa": [20.4, 23.1], "universal_anisotropy_index": 0.8, "bulk_over_shear_modulus": 1.84, "young_moduli_along_x_y_z_GPa": [34.5, 45.8, 59.5], "linear_compressibilities_along_x_y_z_per_TPa": [12.2, 13.1, 1.37], "longitudinal_sound_speed_km_per_s": 4.14, "transverse_sound_speed_km_per_s": 2.32, "mean_sound_speed_km_per_s": 2.58, "debye_temperature_K": 304, "minimum_lattice_thermal_conductivity_W_per_m_K": 0.77}, "structure": {"origin_choice": 2, "cell": {"a": 11.111, "b": 12.814, "c": 16.32}, "sites": [["Rb", "16e", 0.3247, 0.125, 0.125], ["Mo", "16f", 0.125, 0.4032, 0.125], ["As", "16g", 0.125, 0.125, 0.4959], ["O", "32h", 0.029, 0.0623, 0.43], ["O", "32h", 0.0525, 0.0345, 0.7005], ["O", "32h", 0.073, 0.3186, 0.1972]], "relaxed_in": "r²SCAN", "starting_structure": "a measured one from the Crystallography Open Database"}, "ground_state": {"method": "r²SCAN", "program": "dft", "energy_above_hull_meV_per_atom": 0, "magnetic_order": "none"}, "run_times": {"this_property": ["r²SCAN relaxation in a fixed cell for the elastic constants, 7 runs (36 atoms, 45 k-points): from 16 s (4 steps) to 76 s (8 steps) on 16 vCPUs, summing to 6.8 min."]}}